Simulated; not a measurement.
{"formula": "C20H28CoN4O12", "space_group": "P-1", "property": "magnetic ordering temperature, exchange couplings and magnons", "method": {"name": "r²SCAN+rVV10 fit to collinear orders' energies, with a classical Monte Carlo", "program": "The DFT code and UppASD 6.0.2", "known_error": "On insulators in our tests, it came within a quarter of the measured ordering temperature for 8 of 17, and was mostly too high."}, "notes": ["These values belong to the calculated collinear order, which may well not be the real one, and another order would have others.", "The couplings are from the energies of collinear orders, with the relaxed crystal held. 12 runs were made, in cells of up to 130 atoms. The k-meshes have 8 to 12 points.", "The model leaves out anisotropy, which can hold a collinear order against a small gain.", "The Curie–Weiss temperature is much rougher than an ordering temperature, and can have the wrong sign where couplings compete.", "A coupling's neighbours are the number of such pairs that an atom of its first site has, on average.", "With the same couplings, quantum spins S would have mean-field and Curie–Weiss temperatures (S + 1)/S times as large as these classical ones.", "The remaining notes are on the crystal's structure and ground state.", "Without a U, the gap in r²SCAN+rVV10 of a compound with moments on an open d shell can be several times too narrow.", "r²SCAN+rVV10 can choose the wrong magnetic order, or give one to a crystal that really has none."], "caution": "Some of these results are doubtful; see the notes after them.", "values": {"curie_temperature_K": null, "mean_field_temperature_K": null, "curie_weiss_temperature_K": -0.16, "model_keeps_the_order": false, "magnon_bandwidth_meV": null, "mean_spins_with_what_they_induce_μB": {"Co": 3.0}, "chief_couplings": [{"pair": "Co–Co", "distance_Å": 6.44, "neighbours": 2, "J_meV": -0.02}, {"pair": "Co–Co", "distance_Å": 9.72, "neighbours": 2, "J_meV": 0.0}]}, "structure": {"cell": {"a": 6.444, "b": 9.716, "c": 10.386, "alpha": 104.73, "beta": 101.72, "gamma": 109.04}, "sites": [["N", "2i", 0.0122, 0.7793, 0.922], ["N", "2i", 0.0977, 0.7827, 0.2999], ["H", "2i", 0.0702, 0.8815, 0.3277], ["H", "2i", 0.197, 0.0948, 0.2712], ["H", "2i", 0.256, 0.7863, 0.3463], ["H", "2i", 0.2518, 0.1879, 0.8909], ["H", "2i", 0.3126, 0.4039, 0.5213], ["H", "2i", 0.2719, 0.0286, 0.8351], ["H", "2i", 0.2968, 0.1599, 0.5316], ["H", "2i", 0.3325, 0.5977, 0.2536], ["H", "2i", 0.3393, 0.3369, 0.1734], ["H", "2i", 0.3663, 0.8733, 0.0138], ["H", "2i", 0.3784, 0.0799, 0.6319], ["H", "2i", 0.4032, 0.6196, 0.9486], ["H", "2i", 0.405, 0.6853, 0.6258], ["H", "2i", 0.4129, 0.0768, 0.2288], ["Co", "1a", 0, 0, 0], ["C", "2i", 0.041, 0.4916, 0.8373], ["C", "2i", 0.0519, 0.658, 0.5592], ["C", "2i", 0.0745, 0.3429, 0.7971], ["C", "2i", 0.1062, 0.8265, 0.6251], ["C", "2i", 0.1718, 0.4968, 0.1961], ["C", "2i", 0.1775, 0.3513, 0.1508], ["C", "2i", 0.1765, 0.4468, 0.5123], ["C", "2i", 0.2158, 0.7667, 0.9549], ["C", "2i", 0.228, 0.6036, 0.5709], ["C", "2i", 0.2373, 0.6263, 0.9165], ["O", "2i", 0.0533, 0.1257, 0.3939], ["O", "2i", 0.2491, 0.095, 0.9156], ["O", "2i", 0.2631, 0.3423, 0.8549], ["O", "2i", 0.2561, 0.0707, 0.1924], ["O", "2i", 0.3129, 0.9161, 0.7004], ["O", "2i", 0.4339, 0.161, 0.5931]], "relaxed_in": "r²SCAN+rVV10", "starting_structure": "a measured one from the Crystallography Open Database"}, "ground_state": {"method": "r²SCAN+rVV10", "program": "dft", "energy_above_hull_meV_per_atom": 133, "magnetic_order": "ferromagnetic", "kind_of_order_is_decided_in_this_method": false}, "notes_on_the_results": {"notes": ["They are fitted to E = −Σ J e·e over pairs of unit vectors, so a positive J favours parallel spins. There are 3 couplings, out to 10.4 Å, which take in those of longer bonds. Of the couplings, 1 is too small to tell from none, and taken as none. The fit misses the energies by 0.00 meV per spin, where those energies span 0.04 meV per spin.", "All of one atom's couplings add up to: Co −0.04 meV.", "Cooled in UppASD, the model ends in a spiral or canted state, 0.04 meV per spin below this order. In that state the Co–Co pairs at 6.44 Å that are parallel in this order have a mean cosine of −1.00, and the Co–Co pairs at 9.72 Å that are parallel in this order have a mean cosine of −1.00.", "In a classical Monte Carlo (UppASD) the cooled state orders at 0.05 K, against 0.16 K in mean field. Since that state isn't the collinear order that was calculated, neither of its temperatures is given as a value. In one direction its order has next to no stiffness, since its layers or chains are hardly coupled or since couplings cancel, and a lone layer or chain of such spins never quite orders. So the Monte Carlo's figure is only an estimate: the temperature at which the order spreads across the finite sample that was simulated, or across one of its layers. Whether and where the real crystal orders would depend on its anisotropy and on quantum fluctuations, which are left out.", "The remaining notes are on the crystal's structure and ground state.", "Its volume ends 7% smaller than in the measured structure from which it began. The calculation leaves out thermal and zero-point expansion.", "The magnetic order is undecided, since the lowest states are too close to rank with confidence."]}, "run_times": {"this_property": ["r²SCAN+rVV10 single point, 12 runs (130 atoms, spin-polarised): from 34 s to 63 s (both of those: 12 k-points) on 16 vCPUs (Intel Xeon), summing to 9.4 min.", "UppASD, classical Heisenberg Monte Carlo temperature scan with the model's ground state (1 spin and 2 couplings per cell, supercells of some thousands of spins): 64 s on 16 vCPUs (Intel Xeon).", "Together these used 2.8 vCPU-hours."]}}